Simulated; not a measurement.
{"formula": "Bi12TiO20", "space_group": "I23", "property": "point defect", "of": {"defect": "Al on Ti's site"}, "method": {"name": "r²SCAN supercell at one k-point, searched from several starting structures in PBEsol, relaxed in VASP, given its energies by single points in our DFT code, corrected for its size, and set against HSE06's band edges", "program": "VASP 6.6.1 for the supercells' structures, with our DFT code for their energies, our DFT code for the band edges and the permittivity, and pydefect 0.10.1 for the correction", "known_error": "Twenty-four acceptors' levels were 0.26 eV from measured ones on average, and mostly too deep, and localised holes were up to 0.8 eV too deep; formation energies were 0.5 eV off for Schottky and Frenkel pairs, nearly all in halides, and a like calculation of neutral oxygen vacancies was 0.8 eV off. All those tests but the oxygen vacancies' had VASP's energies for the supercells, and not our DFT code's. The cells weren't relaxed again in our DFT code, which would usually change the energies only slightly."}, "notes": ["Charges from +1 to −1 were calculated, in a supercell of 66 atoms whose images lie 10.2 Å apart. There, at one mean-value k-point, away from Γ, VASP relaxed nine defect structures with PBEsol, and then, with r²SCAN, the best at each charge that the defect held. A relaxation stops, often at its first step in the second functional, once it is predicted to gain under 4 meV more in the first or 8 meV in the second, and that gain is counted. One that runs out of steps may have up to 50 meV left. The size correction (after Kumagai and Oba) uses a static permittivity of 42.", "The remaining notes are on the crystal's structure and ground state.", "With spin–orbit coupling a gap in r²SCAN is usually too narrow, so it needn't be nearer the real one than the gap without."], "caution": "Some of these results are doubtful; see the notes after them.", "values": {"host_band_gap_eV": 3.53, "stable_charges": null, "transition_levels": [{"charges": "+1/0", "above_valence_band_eV": null, "below_conduction_band_eV": null}, {"charges": "0/-1", "above_valence_band_eV": null, "below_conduction_band_eV": null}], "formation_energy_with_fermi_level_at_valence_band_top_eV": {"+1": null, "0": 1.51, "-1": 2.04}, "formation_energy_with_fermi_level_in_mid_gap_eV": 0.27, "growth_for_these_energies": {"favours_the_defect": "most", "chemical_potentials_from_elements_at_0_K_eV": {"Al": -6.72, "Ti": -8.3}, "in_equilibrium_with": ["O₂ gas at 1000 K and 1 bar", "solid Bi₂O₃ from the Materials Project", "solid Bi₂Al₄O₉ from the Materials Project"]}, "unpaired_electrons": {"+1": null, "0": 1, "-1": 0}}, "structure": {"cell": {"a": 10.216}, "sites": [["Bi", "24f", 0.0159, 0.1769, 0.3189], ["Ti", "2a", 0, 0, 0], ["O", "8c", 0.1932, 0.1932, 0.1932], ["O", "8c", 0.3967, 0.3967, 0.3967], ["O", "24f", 0.0125, 0.3667, 0.7479]], "relaxed_in": "r²SCAN", "starting_structure": "a calculated one from the Materials Project"}, "ground_state": {"method": "r²SCAN", "program": "our DFT code", "energy_above_hull_meV_per_atom": 0, "magnetic_order": "none"}, "notes_on_the_results": {"notes": ["Aligned by the mean electrostatic potential, HSE06's valence-band top lies 0.49 eV below r²SCAN's, and its conduction-band bottom 0.21 eV above r²SCAN's, whose gap is 2.83 eV with the supercell's settings. These values leave out spin–orbit coupling, which narrows the ground state's gap by 0.29 eV. Unless it is said below, a deep level stays put while those edges move, so its depth changes by that edge's shift.", "The formation energies and levels are from single points in our DFT code with r²SCAN, at the same k-point, on the structures that VASP relaxed: the perfect cell's and the defect's at charges of +1, 0 and −1, and also as the trapped hole distorts it. The elements' energies are our DFT code's too, as the chemical potentials are. The structures, the spins, the orbitals that decide which states count and the relaxation that follows a capture are VASP's. So are r²SCAN's own gap and band edges above.", "The level (+1/0) isn't settled, since if the localised hole comes out too deep, it comes out too near the valence band. At the level (0/−1) the hole is localised on and around one O (one with 1 Al and 3 Bi neighbours). Its energy is taken from the orbital that it empties, in the distorted cell with that orbital filled, since r²SCAN would spread it out, and moves with the valence-band top from r²SCAN to HSE06. In our tests holes that spread this far over their neighbours came out 0.2 to 0.3 eV too deep in a cell of the usual size.", "At a charge of −1, it has 4 O at 1.81 Å, where Ti had 4 O at 1.83 Å. At a charge of +1, it has 4 O at 1.73 to 1.82 Å, where Ti had 4 O at 1.83 Å, and lies 0.4 Å off the site, and 2 O atoms have moved 0.7 to 0.8 Å off their sites, and two O have formed a bond of 1.57 Å. At a charge of 0 the defect has the localised hole. 32% of its orbital is on one O, with 20% on one Bi and 22% in all on two more O, up to 4.5 Å away. The first O's bond to Al, of 1.81 Å, lengthens by 0.01 Å, and its 3 bonds to Bi, of 2.55 to 2.59 Å, change by between −0.25 and +0.36 Å. The O moves 0.29 Å relative to those neighbours.", "The following capture's numbers are only for information, and aren't settled, since the carrier is loosely trapped, and in GaN such a one's emission came out 0.8 eV too low. At a charge of 0 the defect can capture an electron from the conduction-band bottom, which frees 3.00 eV. The atoms then move, by 5.1 amu^½ Å in mass-weighted distance, and give 0.70 eV to phonons, so the emission peaks at 2.30 eV. Of that relaxation, 0.28 eV is the correction for the cell's size, mostly for the ions' polarisation beyond it. The motion and its forces are only those within the cell. By the forces that set off that motion, the phonons' mean energy is 53 meV, and so the Huang–Rhys factor is 13. That makes the band 0.45 eV wide at half its height in the cold, and 0.52 eV at 300 K. The two states' parabolas cross 1.9 eV up, which is the classical barrier to capture without light. Any error in HSE06's gap passes into these energies.", "Whether the perfect crystal traps a hole as deeply isn't known.", "O₂ is taken as no richer than at 1000 K and 1 bar, and all else is at 0 K. With the Fermi level less than 1.49 eV below the conduction-band bottom its energy is below zero, so it would form until it had pushed the Fermi level back.", "The charge 0 is stable by only 0.16 eV, which is within this method's error, so it may not be stable at all. This Al has no valence electron left to give once the defect's charge is −1, so at +1 the further holes are on the host's atoms. Only the nearest neighbours are listed, so longer bonds may be left out. In such a compound of Bi and Ti, HSE06's gap may be too wide as well as too narrow, and the levels' depths err with it. The edges' error also passes into the formation energies of charged states, and of those with a shallow or localised carrier.", "With two or more holes, this defect may have a lower structure than the search found, since two O atoms can then bond, and not every pair was tried. So the values that this is likeliest to change aren't given, and the others are for the structures that were found.", "The remaining notes are on the crystal's structure and ground state.", "The ground state's band edges weren't searched for again with spin–orbit coupling, so its gap with that may be too wide.", "Without spin–orbit coupling, a wide gap in r²SCAN of an oxide of Bi is typically within about 10% of the measured edge of absorption."]}, "run_times": {"this_property": ["Our DFT code, r²SCAN single point (33 atoms, 5×5×5 k-mesh): 18 s on 16 vCPUs (AMD EPYC).", "Our DFT code, r²SCAN single point, 5 runs (66 atoms, 1 k-point): from 44 s to 2.6 min (spin-polarised) on 4 vCPUs (Intel Xeon), summing to 6.4 min.", "Our DFT code, HSE06 single point with band energies (33 atoms, 3×3×3 k-mesh, bands at 2 k-points): 2.4 min on 16 vCPUs (AMD EPYC).", "Our DFT code, r²SCAN single point with band energies, 2 runs (33 atoms, 32 k-points): 29 s (bands at 4 k-points) and 64 s (bands at 12 k-points) on 4 vCPUs.", "Our DFT code, r²SCAN DFPT Γ-point phonons, permittivity and Born charges with their ground state (33 atoms, 3×3×3 k-mesh, further k-points of its own for the field's response): 3.2 min on 16 vCPUs (AMD EPYC).", "pydefect, finite-size charge corrections, 15 runs: 2 to 5 s each on 4 vCPUs (AMD EPYC), summing to 43 s.", "Its runs, timed or not, include those on the perfect crystal, and any on an element, but not those behind its hull of competing phases."]}}